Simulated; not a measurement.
{"formula": "ZrAu4Zn3", "space_group": "R-3m", "property": "electric field gradients and quadrupole couplings", "method": {"name": "r²SCAN", "program": "dft", "known_error": "These runs use's own PAW data, which differ from the ground state's."}, "notes": ["The gradients are for atoms at rest. Vzz is the tensor's principal value of largest size. A coupling is the size of eQVzz/h, for the isotope's tabulated quadrupole moment Q (Stone, IAEA, INDC(NDS)-0833, 2021). A site's number counts its element's sites in the structure's order.", "Spin–orbit coupling is left out, which can move the gradients at and beside Au. In our tests it moved some heavy elements' by next to nothing, and Bi's in Bi₂Se₃ by over half."], "caution": "Some of these results are doubtful; see the notes after them.", "structure": {"cell": {"a": 4.406, "c": 24.207}, "sites": [["Zr", "3a", 0, 0, 0], ["Au", "6c", 0, 0, 0.1279], ["Au", "6c", 0, 0, 0.3888], ["Zn", "3b", 0, 0, 0.5], ["Zn", "6c", 0, 0, 0.2484]], "relaxed_in": "r²SCAN", "starting_structure": "a calculated one from the Alexandria database"}, "values": {"sites": {"Zr": {"Vzz_1e21_V_per_m2": -1.62, "asymmetry": 0.0, "isotope": "91Zr", "quadrupole_coupling_size_MHz": 6.88, "highest_NQR_line_MHz": 2.06}, "Au1": {"Vzz_1e21_V_per_m2": -1.16, "asymmetry": 0.0, "Vzz_axis": "along c (towards a neighbouring Zn)", "isotope": "197Au", "quadrupole_coupling_size_MHz": 15.3, "highest_NQR_line_MHz": 7.67}, "Au2": {"Vzz_1e21_V_per_m2": 9.23, "asymmetry": 0.0, "Vzz_axis": "along c (towards a neighbouring Zn)", "isotope": "197Au", "quadrupole_coupling_size_MHz": 122, "highest_NQR_line_MHz": 61.1}, "Zn1": {"Vzz_1e21_V_per_m2": 1.3, "asymmetry": 0.0, "isotope": "67Zn", "quadrupole_coupling_size_MHz": 3.83, "highest_NQR_line_MHz": 1.15}, "Zn2": {"Vzz_1e21_V_per_m2": 3.84, "asymmetry": 0.0, "isotope": "67Zn", "quadrupole_coupling_size_MHz": 11.3, "highest_NQR_line_MHz": 3.4}}}, "ground_state": {"method": "r²SCAN", "program": "dft", "energy_above_hull_meV_per_atom": 35, "magnetic_order": "none"}, "notes_on_the_results": {"notes": ["At Au1, a coarser mesh of k-points changes the gradient by 17%.", "By Löwdin's projections in the DFT code, Au1's d orbitals hold 9.77 electrons, and dxy + dx²−y² − (dxz + dyz)/2 − dz² is +0.01, with z along the axis of Vzz; Au2's d orbitals hold 9.66 electrons, and dxy + dx²−y² − (dxz + dyz)/2 − dz² is −0.02, with z along the axis of Vzz. These counts move charge from anions to cations, so they compare only between sites with like neighbours, and to about 0.03 electron. A positive imbalance makes Vzz more positive, but uneven p orbitals, which aren't counted, often outweigh it.", "The gradient at Au1 and Au2 is less sure than the known error says. Those of linear gold(I) were 11 to 38% too small, and those of square-planar gold(III) up to 1.9 mm/s off, most of all where the measured one is near zero.", "At Zr, Zn1 and Zn2, a coarser mesh of k-points may change the gradient by up to a quarter, or by 0.04 × 10²¹ V/m² where it is small."]}, "run_times": {"this_property": ["r²SCAN single point with electric field gradients (8 atoms, 3,200 k-points): 45 s on 4 vCPUs (Intel Xeon).", "r²SCAN single point with electric field gradients on a coarser k-mesh as a check (8 atoms, 1,728 k-points): 60 s on 4 vCPUs (Intel Xeon).", "r²SCAN single point (8 atoms, 722 k-points): 29 s on 4 vCPUs (AMD EPYC).", "Together these used 8.9 vCPU-minutes."]}}